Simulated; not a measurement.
{"material": "amorphous Si₆₄N₃₆ at 2.818 g/cm³", "family": "covalent amorphous films", "design": {"base": "Si", "second": "N", "second_percent": 36, "third": null, "third_percent": 0, "fourth": null, "fourth_percent": 0, "packing": 105}, "nominal_atomic_percent": {"N": 36.0, "Si": 64.0}, "method": "One cell of this glass, which learned potentials quenched from the melt and DFT then relaxed. One cell's values scatter about the glass's. Springs hindered gas molecules from forming while it was hot, and where there is Si they also hinder any O from bonding to C or H. The density is an input. So fast a quench leaves far more dangling bonds than a real film has, and the composition may really crystallise or unmix. VASP then calculated the cells in r²SCAN+rVV10 at one k-point, without spin. A learned potential proposes how the ions follow a strain or a field, and directions in which it slides are pinned. That can leave one cell's modulus a fifth too high. The moduli are Voigt's averages, an upper bound. Neighbours are counted within 0.4 Å of the sum of their covalent radii but not across four-membered rings, and their means are over the atoms other than hydrogen. The mean bond length averages each kind of bond's median, and leaves out bonds to hydrogen. The formation energy is from the elements' crystals and molecules, with no correction. The electrons' responses are plain r²SCAN's. The spectrum is of independent electrons on a finer mesh, with the empty bands raised by HSE06's shift. The index is at 633 nm, from ε∞ in a finite field, with that spectrum's dispersion.", "check_against_measurements": {"summary": "Against measurements on deposited films, at their measured densities, this method's mean error, and its root-mean-square error in a change, were: Young's modulus 15% high and 31% (9 cases, and 4 with no value); index 31% high and 76% (10 cases, and 7 with no value); dielectric constant κ 4% low and 23% (13 cases, and 1 with no value). Over amorphous materials of all sorts, they were 1% high and 2% for 50 bond lengths, and 1% high and 13% for 53 coordination numbers. The index did no better than predicting no change. No formation energy or thermal conductivity was compared.", "properties": {"Young's modulus": {"bar": "missed, with an error in a change of 31%, against a bar of 22% and 143% for predicting no change", "least_change_taken_as_resolved": "37%"}, "dielectric constant κ": {"bar": "missed, with an error in a change of 23%, against a bar of 15% and 40% for predicting no change", "least_change_taken_as_resolved": "27%"}, "mean bond length": {"bar": "missed, with an error in a change of 2.7% among films, against a bar of 2% and 22% for predicting no change", "least_change_taken_as_resolved": "4%"}, "mean coordination number": {"bar": "missed, with an error in a change of 13% (15% among films), against a bar of 10% and 69% for predicting no change", "least_change_taken_as_resolved": "17%"}}, "failed": {"refractive index": "an error in a change of 76%, against a bar of 3.5% and 18% for predicting no change"}}, "atoms_in_the_cell": {"N": 36, "Si": 64}, "density_g_per_cm3": 2.818, "youngs_modulus_gpa": 186.72, "mean_coordination": 3.7, "mean_bond_length_angstrom": 1.995, "formation_energy_ev_per_atom": -0.522, "pressure_gpa": 2.336, "bulk_modulus_gpa": 136.123, "shear_modulus_gpa": 73.432, "hse06_gap_between_levels_at_gamma_ev": 0.691, "failures": ["It gave no response to a field. Its ε∞ was very uneven or far too large, as a level in the gap can make it, and is left out."], "structure_from_the_learned_potential": {"cubic_cell_side_angstrom": 11.069, "positions_angstrom": {"N": [[8.768, 10.464, 0.147], [7.795, 11.055, 2.88], [6.52, 6.404, 0.198], [5.734, 6.885, 5.576], [9.519, 4.126, 8.039], [8.608, 10.249, 5.572], [7.472, 5.674, 8.856], [6.407, 4.617, 4.102], [5.152, 6.528, 2.687], [8.219, 1.927, 1.039], [8.525, 8.285, 3.516], [7.158, 2.783, 8.597], [3.602, 8.228, 4.296], [6.302, 9.571, 7.129], [5.98, 4.388, 6.72], [0.652, 8.348, 7.984], [5.411, 7.341, 8.494], [8.318, 2.665, 3.924], [0.029, 10.825, 6.867], [8.444, 5.478, 2.366], [6.538, 0.914, 5.386], [0.012, 10.463, 9.643], [8.368, 5.705, 5.917], [11.035, 6.048, 6.805], [8.653, 10.657, 8.322], [8.755, 4.367, 10.82], [6.85, 8.807, 1.536], [6.102, 0.094, 9.446], [10.108, 6.549, 9.477], [6.126, 9.508, 4.315], [9.114, 7.593, 0.823], [10.466, 3.96, 5.267], [9.475, 1.795, 9.613], [6.636, 3.984, 1.653], [9.192, 1.786, 6.639], [7.395, 8.597, 9.761]], "Si": [[6.479, 2.313, 0.841], [9.403, 0.062, 6.813], [9.799, 4.91, 6.496], [6.699, 5.416, 5.584], [8.858, 0.387, 1.588], [9.33, 8.727, 5.006], [2.269, 8.824, 5.232], [3.509, 3.33, 0.203], [4.406, 9.739, 4.145], [7.659, 5.206, 0.825], [3.635, 3.292, 2.494], [0.798, 10.042, 8.194], [4.553, 3.508, 6.204], [0.363, 8.861, 3.969], [0.702, 9.381, 10.838], [3.798, 6.804, 8.903], [0.422, 2.428, 0.85], [7.732, 4.105, 3.165], [3.197, 9.972, 8.088], [4.48, 6.802, 4.349], [0.42, 1.343, 4.198], [9.063, 5.194, 9.326], [8.829, 2.549, 8.164], [9.517, 0.06, 9.758], [2.507, 7.859, 10.656], [2.88, 1.197, 10.412], [1.819, 1.915, 8.384], [0.37, 6.689, 3.088], [3.708, 10.675, 2.157], [8.063, 8.88, 0.279], [4.492, 10.588, 9.911], [7.171, 1.322, 3.807], [1.266, 0.873, 6.285], [2.24, 7.879, 7.388], [9.677, 2.443, 5.047], [10.431, 7.243, 7.92], [9.218, 7.042, 2.495], [4.361, 4.557, 9.516], [3.365, 10.939, 5.99], [6.867, 10.324, 5.678], [6.006, 1.834, 9.487], [1.425, 4.269, 10.943], [7.099, 9.986, 8.66], [10.572, 7.354, 10.97], [1.675, 5.681, 6.966], [5.076, 1.476, 2.569], [1.283, 6.332, 0.935], [4.875, 1.478, 5.1], [7.297, 9.397, 3.058], [6.684, 7.015, 9.615], [8.486, 7.354, 6.656], [1.324, 2.995, 2.887], [6.21, 7.817, 6.985], [6.421, 4.354, 8.373], [10.977, 10.801, 2.646], [4.038, 2.5, 8.213], [1.991, 4.196, 8.703], [0.713, 4.674, 4.284], [9.351, 2.729, 0.029], [1.59, 0.145, 1.077], [4.185, 9.031, 0.55], [2.971, 5.003, 5.165], [5.35, 4.806, 2.731], [5.696, 7.503, 1.334]]}}, "structure_relaxed_by_dft": {"cubic_cell_side_angstrom": 11.069, "positions_angstrom": {"N": [[8.814, 10.464, 0.15], [7.793, 11.046, 2.867], [6.524, 6.411, 0.185], [5.738, 6.905, 5.55], [9.514, 4.123, 8.017], [8.625, 10.266, 5.544], [7.473, 5.687, 8.832], [6.393, 4.613, 4.093], [5.14, 6.514, 2.682], [8.177, 1.916, 1.014], [8.498, 8.267, 3.521], [7.168, 2.795, 8.547], [3.563, 8.208, 4.314], [6.354, 9.563, 7.124], [5.949, 4.415, 6.715], [0.644, 8.315, 8.018], [5.401, 7.344, 8.494], [8.347, 2.664, 3.896], [0.067, 10.815, 6.861], [8.424, 5.476, 2.353], [6.539, 0.93, 5.372], [0.048, 10.469, 9.643], [8.342, 5.725, 5.93], [11.006, 6.03, 6.795], [8.698, 10.653, 8.308], [8.715, 4.366, 10.798], [6.863, 8.808, 1.527], [6.149, 0.102, 9.429], [10.102, 6.53, 9.476], [6.112, 9.516, 4.321], [9.125, 7.597, 0.824], [10.438, 4.008, 5.219], [9.464, 1.806, 9.602], [6.607, 3.974, 1.634], [9.222, 1.787, 6.615], [7.419, 8.602, 9.756]], "Si": [[6.428, 2.286, 0.815], [9.437, 0.063, 6.789], [9.769, 4.914, 6.481], [6.684, 5.424, 5.568], [8.866, 0.408, 1.59], [9.305, 8.723, 5.009], [2.25, 8.806, 5.295], [3.499, 3.3, 0.217], [4.385, 9.723, 4.162], [7.63, 5.192, 0.813], [3.595, 3.286, 2.52], [0.82, 10.008, 8.196], [4.537, 3.498, 6.211], [0.349, 8.893, 4.013], [0.71, 9.346, 10.829], [3.785, 6.824, 8.982], [0.382, 2.42, 0.817], [7.723, 4.099, 3.156], [3.225, 9.904, 8.14], [4.447, 6.788, 4.347], [0.466, 1.381, 4.227], [9.047, 5.182, 9.31], [8.836, 2.547, 8.14], [9.551, 0.07, 9.753], [2.542, 7.901, 10.717], [2.866, 1.153, 10.461], [1.829, 1.898, 8.43], [0.369, 6.735, 3.073], [3.709, 10.681, 2.199], [8.082, 8.89, 0.28], [4.533, 10.611, 9.916], [7.162, 1.341, 3.78], [1.333, 0.847, 6.288], [2.245, 7.804, 7.436], [9.699, 2.456, 5.024], [10.429, 7.22, 7.919], [9.2, 7.037, 2.491], [4.386, 4.603, 9.584], [3.428, 10.878, 6.056], [6.873, 10.352, 5.672], [6.046, 1.85, 9.474], [1.402, 4.277, 10.95], [7.143, 9.985, 8.648], [10.573, 7.347, 10.959], [1.657, 5.688, 6.916], [5.062, 1.502, 2.603], [1.315, 6.357, 0.947], [4.853, 1.466, 5.088], [7.284, 9.401, 3.055], [6.695, 7.024, 9.604], [8.467, 7.354, 6.67], [1.277, 3.036, 2.849], [6.188, 7.818, 6.98], [6.413, 4.365, 8.36], [10.997, 10.856, 2.674], [4.024, 2.563, 8.251], [2.003, 4.202, 8.702], [0.698, 4.712, 4.254], [9.331, 2.743, 0.03], [1.601, 0.038, 1.113], [4.232, 9.066, 0.572], [2.987, 4.966, 5.136], [5.319, 4.777, 2.726], [5.701, 7.496, 1.331]]}}, "run_times": ["melt and quenches on learned NEPs in LAMMPS, and an anneal on PET-MAD-S 1.6, 6 runs (100 atoms): 5,104 to 5,526 s each on 4 vCPUs (AMD EPYC).", "r²SCAN+rVV10 relaxation in VASP, 6 runs (100 atoms): 279 to 1,098 s each on 16 vCPUs (AMD EPYC, Intel Xeon).", "r²SCAN response to a field in VASP, 3 runs (100 atoms): 1,271 to 2,098 s each on 16 vCPUs (AMD EPYC, Intel Xeon).", "r²SCAN+rVV10 force constants in VASP, 3 runs (100 atoms): 350 to 580 s each on 16 vCPUs (AMD EPYC).", "r²SCAN+rVV10 elastic constants in VASP, 6 runs (100 atoms): 695 to 1,560 s each on 16 vCPUs (AMD EPYC, Intel Xeon).", "HSE06 levels in VASP, 4 runs (100 atoms): 87 to 121 s each on 16 vCPUs (AMD EPYC, Intel Xeon).", "r²SCAN optical spectrum in VASP, 4 runs (100 atoms): 350 to 934 s each on 16 vCPUs (AMD EPYC).", "r²SCAN response to a field in VASP, with no result: 2,939 s on 16 vCPUs (Intel Xeon)."]}